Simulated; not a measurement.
{"formula": "Ba2TiS4", "space_group": "P2_1/m", "property": "point defect", "of": {"defect": "interstitial S"}, "method": {"name": "r²SCAN+rVV10 supercell at one k-point, searched from several starting structures in PBEsol, corrected for its size, and set against HSE06's band edges", "program": "VASP 6.6.1, with our DFT code for the band edges and the permittivity, and pydefect 0.10.1 for the correction"}, "notes": ["Charges from +2 to −2 were calculated, in a supercell of 56 atoms whose images lie 11.5 Å apart. There, at one mean-value k-point, away from Γ, VASP relaxed 16 defect structures with PBEsol, and then, with r²SCAN+rVV10, the best at each charge that the defect held. A relaxation stops, often at its first step in the second functional, once it is predicted to gain under 4 meV more in the first or 8 meV in the second, and that gain is counted. One that runs out of steps may have up to 50 meV left. The size correction (after Kumagai and Oba) uses a static permittivity of 9.8 to 15.8 by axis.", "The remaining notes are on the crystal's structure and ground state.", "The gap in r²SCAN+rVV10 is typically 20 to 30% too narrow, by our tests."], "caution": "Some of these results are doubtful; see the notes after them.", "structure": {"cell": {"a": 6.809, "b": 6.763, "c": 8.972, "beta": 109.54}, "sites": [["Ba", "2e", 0.2054, 0.25, 0.0388], ["Ba", "2e", 0.299, 0.25, 0.5794], ["Ti", "2e", 0.791, 0.25, 0.2116], ["S", "2e", 0.5777, 0.25, 0.3582], ["S", "2e", 0.63, 0.25, 0.9462], ["S", "4f", -0.0097, 0.0059, 0.7241]], "relaxed_in": "r²SCAN+rVV10", "starting_structure": "a calculated one from the Alexandria database"}, "values": {"host_band_gap_eV": 3.3, "stable_charges": [2, 0, -2], "transition_levels": [{"charges": "+2/0", "above_valence_band_eV": 0.28, "below_conduction_band_eV": 3.02}, {"charges": "0/-2", "above_valence_band_eV": 2.64, "below_conduction_band_eV": 0.66}], "formation_energy_with_fermi_level_at_valence_band_top_eV": {"+2": -0.02, "+1": 0.51, "0": 0.54, "-1": 3.33, "-2": 5.82}, "formation_energy_with_fermi_level_in_mid_gap_eV": 0.54, "growth_for_these_energies": {"favours_the_defect": "most", "chemical_potentials_from_elements_at_0_K_eV": {"S": -0.11}, "in_equilibrium_with": ["solid BaTiS₃ from Alexandria", "solid BaS₃ from the Materials Project"]}, "opposite_growth": {"chemical_potentials_from_elements_at_0_K_eV": {"S": -1.42}, "in_equilibrium_with": ["solid Ba₃TiS₅ from the Materials Project", "solid BaTi₁₂S₁₆ (structure by analogy)"], "adds_to_formation_energy_eV": 1.31}, "capture_of_a_carrier": {"charge_before": -2, "captures": "hole", "zero_phonon_line_eV": 2.48, "relaxation_energy_eV": 0.81, "mean_phonon_energy_meV": 27, "huang_rhys_factor": 30.3, "classical_barrier_to_nonradiative_capture_eV": 0.86, "emission_peak_if_radiative_eV": 1.67, "emission_width_at_300_K_eV": 0.5}}, "ground_state": {"method": "r²SCAN+rVV10", "program": "our DFT code", "energy_above_hull_meV_per_atom": 0, "magnetic_order": "none"}, "notes_on_the_results": {"notes": ["Aligned by the mean electrostatic potential, HSE06's valence-band top lies 0.35 eV below r²SCAN+rVV10's, and its conduction-band bottom 0.33 eV above r²SCAN+rVV10's, whose gap is 2.62 eV with the supercell's settings. Unless it is said below, a deep level stays put while those edges move, so its depth changes by that edge's shift.", "The level (+2/0) takes more than one electron at once (negative U), and there the charge +1 lies 0.26 eV higher. The level (0/−2) takes more than one electron at once (negative U), and there the charge −1 lies 0.16 eV higher.", "At a charge of −2, it has 2 Ti at 2.44 to 2.57 Å, 1 S at 2.93 Å and 3 Ba at 2.98 to 3.22 Å, and one S atom has moved 1.1 Å away from it. At a charge of 0, it has 1 S at 2.11 Å and 1 Ti at 2.46 Å, and one S atom has moved 0.9 Å away from it. At a charge of +2, it has 2 S at 2.11 to 2.18 Å, and one S atom has moved 1.0 Å towards it.", "From its element at 0 K, whatever else that would form, it costs 0.11 eV less.", "At a charge of −2 the defect can capture a hole from the valence-band top, which frees 2.48 eV. The atoms then move, by 5.4 amu^½ Å in mass-weighted distance, and give 0.81 eV to phonons, so the emission peaks at 1.67 eV. Of that relaxation, 0.20 eV is the correction for the cell's size, mostly for the ions' polarisation beyond it. The motion and its forces are only those within the cell. By the forces that set off that motion, the phonons' mean energy is 27 meV, and so the Huang–Rhys factor is 30. That makes the band 0.35 eV wide at half its height in the cold, and 0.50 eV at 300 K. The two states' parabolas cross 0.86 eV up, which is the classical barrier to capture without light. Any error in HSE06's gap passes into these energies. This capture is at the level (−1/−2), 2.48 eV above the valence-band top and 0.82 eV below the conduction-band bottom. That isn't among the levels above, since the state at a charge of −1 misses being stable by 0.16 eV where it comes nearest. In that state, with one unpaired electron and 71% of the atoms' spin on two S, it has 2 Ti at 2.53 to 2.71 Å, 2 S at 2.55 to 3.00 Å and 3 Ba at 3.00 to 3.32 Å, and one S atom has moved 0.9 Å away from it. Stiff modes rule the phonons' mean energy, so the Huang–Rhys factor is a lower bound. The hole is taken from its band's edge, though by this method it first traps itself in this crystal, by perhaps 0.19 eV, which would lower the zero-phonon line by as much. In our tests in GaN, this method's emission peaks were 0.15 to 0.9 eV too low.", "That near the valence-band top, and at so high a charge, (+2/0) may not lie in the gap at all, given the error of the correction for the cell's size.", "With the Fermi level less than 0.01 eV above the valence-band top, or less than 0.39 eV below the conduction-band bottom, its energy is below zero, so it would form until it had pushed the Fermi level back.", "The level (+2/0) lies inside r²SCAN's own valence band, and would leave the gap if it moved with that edge to HSE06's. By this method, the last hole at a charge of +2 is bound hardly more deeply, if at all, than one that traps itself in the perfect crystal, which gains perhaps 0.19 eV with its self-interaction avoided. So it may belong or pass to the host, and that charge may not be stable. Each charge's spin was chosen at a k-point that splits degenerate levels, and in PBEsol unless another came close there, so a higher one may be the true one. Only its likeliest places were calculated, so a lower one may have been missed. Only the nearest neighbours are listed, so longer bonds may be left out. HSE06 often makes so wide a gap too narrow, by a few tenths of an eV or, in the widest, by over 2 eV, so levels may lie further from one edge or both than is given, and one just inside the true gap may be missed. The edges' error also passes into the formation energies of charged states, and of those with a shallow or localised carrier.", "Another form of this crystal is 3 meV per atom lower, so this one may be unstable to a distortion that this supercell can't hold."], "on_the_method": {"known_error": "This sort of defect wasn't checked systematically, but donors' levels deeper than 0.1 eV were 0.4 eV from measured ones on average, and anion vacancies' 0.6 eV; formation energies were 0.5 eV off for Schottky and Frenkel pairs, nearly all in halides, and a like calculation of neutral oxygen vacancies was 0.8 eV off."}}, "run_times": {"this_property": ["Our DFT code, r²SCAN single point, 2 runs (14 atoms): 12 s (24 k-points) and 25 s (96 k-points) on 4 vCPUs (AMD EPYC).", "Our DFT code, r²SCAN single point with band energies, 3 runs (14 atoms, 24 k-points): from 9 s (bands at 50 k-points) to 17 s (bands at 86 k-points) on 16 vCPUs (AMD EPYC), summing to 36 s.", "Our DFT code, r²SCAN single point with band energies (14 atoms, 24 k-points, bands at 10 k-points): 15 s on 4 vCPUs (AMD EPYC).", "Our DFT code, HSE06 single point with band energies (14 atoms, 24 k-points, bands at 3 k-points): 2.7 min on 16 vCPUs (AMD EPYC).", "Our DFT code, r²SCAN single point with band energies (14 atoms, 72 k-points, bands at 4 k-points): 21 s on 4 vCPUs (Intel Xeon).", "Our DFT code, r²SCAN DFPT Γ-point phonons, permittivity and Born charges with their ground state (14 atoms, 40 k-points, further k-points of its own for the field's response): 42 s on 16 vCPUs (AMD EPYC).", "pydefect, finite-size charge corrections, 24 runs: 2 to 4 s each on 4 vCPUs, summing to 55 s.", "Its runs, timed or not, include those on the perfect crystal, and any on an element, but not those behind its hull of competing phases."]}}